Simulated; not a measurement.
{"formula": "Cs3KCd2Pb2", "space_group": "Pm", "property": "orbital make-up of the electronic states", "method": {"name": "r²SCAN, with Löwdin's projections of the states", "program": "our DFT code", "known_error": "In our tests on 61 crystals, our DFT code and VASP agreed within 0.05 eV on a centre and 1 point on a share nine times in ten, but another choice of orbitals often changes a share by 10 to 60% of itself, and typically moves a centre by 0.1 eV, or by 0.3 for an early metal's d and 0.7 for a metal's p."}, "notes": ["Our DFT code projects the states on free atoms' orbitals, made orthogonal by Löwdin's method, and our own script averages over energy, so counts and shares are approximate.", "A shell's centre is the mean energy of the middle 80% of its filled states, over all its element's atoms, and its marks are the means around their 10% and 90% points. Its count includes its share of the bonds, so a formally empty shell has one too.", "In our tests against measurement (in arXiv:1505.05245 and arXiv:2007.11150), r²SCAN put the d states of Zn and Cd 1.6 to 3.2 eV too high.", "Energies are from the valence-band top, and states are counted down to −17 eV. A shell may have gaps between its marks, so its centre is a mean and needn't be a level. Weight in a distant band can pull a mark far out, and the centre too.", "The shares of the highest filled and the lowest empty state are means over any states that are degenerate with them. Those within 0.3 eV can differ, since a flatter band nearby can outweigh that state.", "The empty d shell of Cs isn't projected on, so the other atoms' shares take in part of that weight.", "These states are calculated without spin–orbit coupling, which would split Cs 5p and Pb 6p.", "The remaining notes are on the crystal's structure and ground state.", "Without spin–orbit coupling, the gap in r²SCAN of a compound of Pb, Bi or Po can be far wider than the real one, as it is in PbTe and Bi₂Te₃.", "With spin–orbit coupling a gap in r²SCAN is usually too narrow, so it needn't be nearer the real one than the gap without."], "caution": "Some of these results are doubtful; see the notes after them.", "values": {"filled_shells": {"Cs 5p": {"electrons_per_atom": 6.0, "centre_eV": -10.12, "lower_mark_eV": -10.4, "upper_mark_eV": -9.8}, "K 3p": {"electrons_per_atom": 6.0, "centre_eV": -15.6, "lower_mark_eV": -15.6, "upper_mark_eV": -15.6}, "Cd 4d": {"electrons_per_atom": 10.0, "centre_eV": -8.78, "lower_mark_eV": -9.1, "upper_mark_eV": -8.5}, "Pb 6s": {"electrons_per_atom": 1.8, "centre_eV": -7.84, "lower_mark_eV": -9.5, "upper_mark_eV": -5.4}, "Pb 6p": {"electrons_per_atom": 3.9, "centre_eV": -0.85, "lower_mark_eV": -3.2, "upper_mark_eV": -0.1}}, "shares_within_0.3_eV_of_the_valence_band_top_percent": {"Pb 6p": 79, "Cd 4d": 1, "the rest": 20}, "shares_within_0.3_eV_of_the_conduction_band_bottom_percent": {"Pb 6p": 18, "Pb 6s": 1, "the rest": 81}, "shares_of_the_highest_filled_state_percent": {"Pb 6p": 85, "Cd 4d": 1, "the rest": 14}, "shares_of_the_lowest_empty_state_percent": {"Pb 6p": 27, "Pb 6s": 2, "the rest": 71}}, "structure": {"cell": {"a": 7.192, "b": 6.939, "c": 7.688, "beta": 107.03}, "sites": [["Cs", "1a", 0, 0, 0], ["Cs", "1a", 0.3559, 0, 0.6771], ["Cs", "1b", 0.0775, 0.5, 0.3552], ["K", "1b", 0.7339, 0.5, 0.6837], ["Cd", "2c", 0.5377, 0.2475, 0.1883], ["Pb", "1a", 0.7907, 0, 0.4464], ["Pb", "1b", 0.3148, 0.5, 0.9137]], "relaxed_in": "r²SCAN", "starting_structure": "a calculated one from the Open Quantum Materials Database"}, "ground_state": {"method": "r²SCAN", "program": "our DFT code", "energy_above_hull_meV_per_atom": 8, "magnetic_order": "none"}, "notes_on_the_results": {"notes": ["The highest energy at which Cs 5p holds most of the states is −9.78 eV, and the next band begins 0.20 eV above that. The highest energy at which K 3p holds most of the states is −15.58 eV, and the next band begins 5.05 eV above that.", "The rest of the states lies in shells that aren't named, such as most elements' outer s, or in no orbital, as between the atoms. At the conduction-band bottom it is so large that the named shells are a poor description. Most metals' empty p shells aren't projected on, so their neighbours' counts and shares take in part of that weight."]}, "run_times": {"this_property": ["Our DFT code, r²SCAN single point with density of states (8 atoms, 100 k-points, 8×8×8 k-mesh for the density of states): 1.8 min on 16 vCPUs (Intel Xeon)."]}}